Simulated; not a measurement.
{"material": "amorphous Zr₆₄Hf₃₆ oxide", "family": "amorphous high-κ oxides", "design": {"base": "Zr", "second": "Hf", "second_percent": 36, "third": null, "third_percent": 0, "fourth": null, "fourth_percent": 0, "nitrogen": 0}, "nominal_atomic_percent": {"Hf": 12.0, "O": 66.67, "Zr": 21.33}, "method": "One cell of this glass, which learned potentials quenched from the melt and DFT then relaxed. One cell's values scatter about the glass's. Springs kept the hot anions from pairing. So fast a quench leaves more disorder than a real glass has, and the composition may really crystallise or unmix. VASP then calculated the cells in r²SCAN+rVV10 at one k-point, without spin. A cell counts as relaxed if no force is over 0.15 eV/Å. A learned potential proposes how the ions follow a strain or a field, and directions in which it slides are pinned. That can leave one cell's modulus a fifth too high. The moduli are Voigt's averages, an upper bound. Neighbours are counted within 1.32 times the cation's usual distance to its three nearest anions, and their means are over the cations. The mean bond length averages each kind of bond's median. The formation energy is from the elements' crystals and molecules, whose runs had their own cutoff and k-meshes, with no correction. The electrons' responses are plain r²SCAN's. The spectrum is of independent electrons on a finer mesh, with the empty bands raised by HSE06's shift. Tauc's line is fitted where α is 30,000 to 200,000 per cm, and no gap is given where it ends well below the cells' lowest transitions. The index is at 633 nm, from ε∞ in a finite field, with that spectrum's dispersion.", "check_against_measurements": {"summary": "Against measurements on dense films and bulk glasses of oxides and oxynitrides, this method's mean error, and its root-mean-square error in a change, were: density 1% low and 5% (45 cases); Young's modulus 18% low and 21% (29 cases); index 1% high and 3% (34 cases); dielectric constant κ 3% low and 37% (76 cases); Tauc gap 13% low and 23% (31 cases, and 1 with no value). Over amorphous materials of all sorts, they were 1% high and 2% for 50 bond lengths, and 1% high and 13% for 53 coordination numbers. No formation energy or thermal conductivity was compared.", "properties": {"density": {"bar": "met", "least_change_taken_as_resolved": "12%"}, "Young's modulus": {"bar": "missed, with an error in a change of 21% (23% among films), against a bar of 11% and 64% for predicting no change", "least_change_taken_as_resolved": "26%"}, "refractive index": {"bar": "missed, with an error in a change of 4.1% among films, against a bar of 3.5% and 19% for predicting no change", "least_change_taken_as_resolved": "7%"}, "dielectric constant κ": {"bar": "missed, with an error in a change of 37% (45% among films), against a bar of 15% and 90% for predicting no change", "least_change_taken_as_resolved": "57%"}, "Tauc gap": {"bar": "missed, with an error in a change of 23%, against a bar of 9% and 39% for predicting no change", "least_change_taken_as_resolved": "26%"}, "mean bond length": {"bar": "missed, with an error in a change of 2.7% among films, against a bar of 2% and 22% for predicting no change", "least_change_taken_as_resolved": "4%"}, "mean coordination number": {"bar": "missed, with an error in a change of 13% (15% among films), against a bar of 10% and 69% for predicting no change", "least_change_taken_as_resolved": "17%"}}}, "known_limit": "In the comparison with measurements, five of nine films with much La or Zr had a calculated κ of 1.6 to 1.8 times the measured one, though two of LaLuO₃ had a third too little. So a rise in κ that comes from adding either may not be real.", "atoms_in_the_cell": {"Hf": 12, "O": 68, "Zr": 22}, "density_g_per_cm3": 6.935, "youngs_modulus_gpa": 143.911, "mean_coordination": 6.441, "mean_bond_length_angstrom": 2.118, "formation_energy_ev_per_atom": -3.695, "bulk_modulus_gpa": 144.986, "shear_modulus_gpa": 53.917, "failures": [], "structure_from_the_learned_potential": {"cubic_cell_side_angstrom": 10.794, "positions_angstrom": {"Hf": [[6.689, 8.35, 3.361], [9.621, 8.485, 7.531], [7.809, 1.833, 1.17], [10.327, 2.187, 3.093], [6.747, 6.01, 6.587], [2.768, 8.741, 2.262], [5.246, 3.828, 1.247], [2.949, 5.997, 0.79], [7.968, 6.623, 0.998], [3.086, 9.285, 5.967], [7.53, 4.355, 9.542], [10.519, 9.637, 0.4]], "O": [[6.489, 10.4, 3.567], [3.799, 3.153, 9.792], [2.932, 7.956, 0.324], [1.416, 1.867, 2.22], [4.618, 8.197, 3.141], [0.894, 0.481, 10.58], [6.355, 2.47, 2.515], [3.481, 10.527, 1.81], [8.012, 7.713, 6.724], [6.379, 0.376, 0.716], [2.992, 4.009, 1.581], [9.613, 4.411, 9.775], [6.614, 0.263, 8.854], [8.627, 0.993, 2.756], [7.789, 5.149, 5.042], [6.049, 7.283, 4.97], [8.335, 2.378, 8.894], [1.177, 5.889, 10.607], [5.391, 2.243, 7.874], [1.568, 5.478, 7.433], [9.843, 9.94, 6.057], [4.623, 10.265, 7.035], [0.05, 2.82, 7.711], [8.928, 1.689, 5.973], [7.259, 6.448, 9.836], [3.4, 5.974, 9.16], [8.979, 0.27, 0.072], [1.081, 3.06, 10.29], [3.235, 7.269, 5.666], [0.697, 8.114, 6.268], [2.666, 4.984, 4.614], [5.324, 4.828, 3.043], [9.721, 2.608, 0.951], [6.669, 8.251, 1.298], [2.025, 9.162, 4.187], [10.516, 0.395, 4.184], [0.508, 8.844, 9.483], [0.84, 2.534, 4.78], [4.032, 2.309, 3.976], [6.289, 2.104, 5.477], [7.8, 6.625, 3.002], [9.006, 8.365, 0.405], [5.293, 4.847, 5.683], [2.768, 6.633, 2.643], [4.012, 10.714, 4.673], [3.122, 2.814, 6.734], [7.381, 4.608, 0.87], [0.355, 4.183, 2.785], [0.648, 9.156, 2.05], [5.483, 7.373, 7.553], [1.944, 0.099, 6.681], [10.694, 0.389, 8.249], [4.376, 1.92, 1.085], [6.393, 2.835, 10.506], [2.66, 8.647, 8.065], [8.263, 9.235, 8.763], [5.682, 8.855, 9.618], [7.218, 10.547, 6.338], [4.925, 5.703, 0.467], [8.695, 9.021, 3.858], [3.271, 0.568, 9.681], [8.71, 3.485, 3.473], [5.756, 4.937, 8.439], [10.352, 6.736, 8.317], [8.184, 4.837, 7.593], [0.035, 6.976, 3.987], [10.4, 5.086, 5.636], [9.737, 5.913, 1.577]], "Zr": [[10.227, 4.758, 7.626], [1.324, 6.269, 5.491], [2.404, 1.871, 0.456], [7.327, 1.554, 7.319], [5.252, 6.88, 9.531], [4.345, 6.333, 4.226], [1.591, 7.033, 8.854], [4.349, 1.442, 6.03], [10.267, 1.933, 9.568], [0.115, 1.206, 6.247], [3.891, 4.087, 8.081], [4.857, 0.675, 2.865], [7.361, 9.593, 10.603], [2.314, 3.333, 3.576], [6.374, 9.212, 7.623], [10.788, 4.474, 0.706], [6.59, 3.742, 4.268], [5.159, 1.323, 9.827], [0.003, 9.002, 4.337], [9.407, 5.432, 3.721], [1.79, 10.361, 8.728], [8.322, 0.061, 4.606]]}}, "structure_relaxed_by_dft": {"cubic_cell_side_angstrom": 10.783, "positions_angstrom": {"Hf": [[6.69, 8.337, 3.359], [9.626, 8.491, 7.528], [7.796, 1.835, 1.157], [10.306, 2.185, 3.085], [6.746, 6.004, 6.576], [2.757, 8.725, 2.256], [5.242, 3.831, 1.245], [2.946, 5.98, 0.791], [7.962, 6.622, 1.002], [3.084, 9.274, 5.958], [7.517, 4.347, 9.53], [10.504, 9.629, 0.402]], "O": [[6.482, 10.384, 3.574], [3.794, 3.153, 9.793], [2.897, 7.946, 0.305], [1.403, 1.87, 2.214], [4.621, 8.177, 3.123], [0.895, 0.471, 10.574], [6.346, 2.469, 2.508], [3.475, 10.511, 1.809], [8.016, 7.705, 6.733], [6.367, 0.38, 0.723], [2.986, 4.008, 1.58], [9.603, 4.41, 9.756], [6.61, 0.265, 8.848], [8.609, 1.004, 2.75], [7.789, 5.144, 5.041], [6.048, 7.282, 4.974], [8.319, 2.367, 8.909], [1.168, 5.877, 10.599], [5.375, 2.245, 7.861], [1.574, 5.469, 7.43], [9.829, 9.94, 6.04], [4.631, 10.247, 7.015], [0.042, 2.806, 7.703], [8.914, 1.698, 5.964], [7.256, 6.443, 9.83], [3.39, 5.956, 9.172], [8.976, 0.266, 0.075], [1.076, 3.054, 10.276], [3.235, 7.262, 5.659], [0.705, 8.123, 6.262], [2.663, 4.986, 4.602], [5.331, 4.829, 3.041], [9.708, 2.602, 0.944], [6.674, 8.254, 1.299], [2.035, 9.136, 4.179], [10.507, 0.396, 4.169], [0.497, 8.835, 9.472], [0.83, 2.534, 4.774], [4.024, 2.308, 3.979], [6.283, 2.086, 5.463], [7.791, 6.614, 3.001], [9.002, 8.35, 0.395], [5.288, 4.835, 5.691], [2.763, 6.632, 2.639], [4.005, 10.696, 4.66], [3.096, 2.82, 6.723], [7.369, 4.594, 0.866], [0.343, 4.177, 2.786], [0.639, 9.142, 2.057], [5.476, 7.365, 7.544], [1.957, 0.112, 6.677], [10.669, 0.367, 8.238], [4.372, 1.919, 1.088], [6.379, 2.83, 10.497], [2.659, 8.638, 8.054], [8.265, 9.237, 8.752], [5.681, 8.845, 9.608], [7.227, 10.538, 6.339], [4.926, 5.711, 0.476], [8.686, 9.01, 3.842], [3.266, 0.574, 9.663], [8.687, 3.488, 3.452], [5.757, 4.937, 8.442], [10.348, 6.735, 8.301], [8.177, 4.818, 7.583], [0.043, 6.971, 3.985], [10.393, 5.079, 5.63], [9.727, 5.907, 1.573]], "Zr": [[10.223, 4.752, 7.616], [1.332, 6.269, 5.491], [2.402, 1.873, 0.457], [7.318, 1.556, 7.312], [5.249, 6.872, 9.518], [4.345, 6.325, 4.217], [1.589, 7.032, 8.868], [4.329, 1.44, 6.025], [10.254, 1.919, 9.564], [0.113, 1.202, 6.245], [3.886, 4.081, 8.07], [4.861, 0.672, 2.857], [7.355, 9.588, 10.587], [2.302, 3.326, 3.587], [6.377, 9.202, 7.614], [10.769, 4.466, 0.699], [6.592, 3.727, 4.261], [5.146, 1.317, 9.822], [0.006, 9.005, 4.32], [9.408, 5.435, 3.722], [1.792, 10.351, 8.718], [8.308, 0.065, 4.596]]}}, "run_times": ["melt and quench on the learned potential PET-MAD-S 1.6 (with VASP's single points, to correct its pressure), 6 runs (99 to 102 atoms): 7,569 to 9,077 s each on 4 vCPUs (AMD EPYC).", "r²SCAN+rVV10 relaxation in VASP, 6 runs (99 to 102 atoms): 286 to 651 s each on 16 vCPUs (AMD EPYC, Intel Xeon).", "r²SCAN response to a field in VASP, 4 runs (99 to 102 atoms): 992 to 2,380 s each on 16 vCPUs (AMD EPYC, Intel Xeon).", "r²SCAN+rVV10 force constants in VASP, 4 runs (99 to 102 atoms): 413 to 962 s each on 16 vCPUs (AMD EPYC, Intel Xeon).", "r²SCAN+rVV10 elastic constants in VASP, 5 runs (99 to 102 atoms): 811 to 1,618 s each on 16 vCPUs (AMD EPYC, Intel Xeon).", "HSE06 levels in VASP, 4 runs (99 to 102 atoms): 252 to 355 s each on 16 vCPUs (AMD EPYC).", "r²SCAN optical spectrum in VASP, 4 runs (99 to 102 atoms): 704 to 1,139 s each on 16 vCPUs (AMD EPYC, Intel Xeon).", "r²SCAN+rVV10 elastic constants in VASP, with no result: 866 s on 16 vCPUs (Intel Xeon)."]}